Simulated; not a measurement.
{"formula": "Na2PaPuS4", "space_group": "P2/m", "property": "Bader charges", "method": {"name": "r²SCAN, with Bader's analysis of the density", "program": "our DFT code", "known_error": "In our tests on over 100 crystals, our DFT code's and VASP's mean charges of an element differed by 0.01 e in the median, and by about 0.3 e at most, in perchlorates, where our DFT code's match a calculation with all the electrons."}, "notes": ["A Bader charge is not an oxidation state: in a salt it's usually smaller, and in an alloy it also counts how the atoms share the space.", "Our own script averages the atoms' charges, and gives any maximum of the density on a bond between two like atoms of a non-metal or metalloid to those atoms.", "Electrons between the atoms, as in an electride, count as an atom's unless the density has a maximum there.", "The values leave out spin–orbit coupling.", "The remaining notes are on the crystal's structure and ground state.", "Few compounds of Pa have been made, so a missing competing phase is likelier than usual.", "A partly filled 5f shell has several states in r²SCAN, and a calculation can end in one that is up to 0.1 eV per atom above the lowest, with another gap and another ranking of the magnetic orders.", "The ground state's moments on protactinium and plutonium are the spins alone, without the orbital moments that spin–orbit coupling brings. The real moments on protactinium and plutonium, and their order, may be quite different, or they may vanish.", "r²SCAN puts the filled 5f levels of protactinium and plutonium too high and the empty ones too low, which can close a gap, and then makes its magnetic order unreliable.", "r²SCAN can give a metal moments that are too large, or that the real one lacks, and can choose the wrong order."], "caution": "The crystal's structure or ground state is in some doubt; see the notes after the results.", "structure": {"cell": {"a": 6.98, "b": 4.016, "c": 7.087, "beta": 109}, "sites": [["Na", "1a", 0, 0, 0], ["Na", "1e", 0.5, 0.5, 0], ["Pa", "1f", 0, 0.5, 0.5], ["Pu", "1g", 0.5, 0, 0.5], ["S", "2m", 0.2382, 0, 0.7339], ["S", "2n", 0.2468, 0.5, 0.2647]], "relaxed_in": "r²SCAN", "starting_structure": "a calculated one from the Alexandria database"}, "values": {"mean_charges_e": {"Na": 0.87, "Pa": 2.09, "Pu": 1.66, "S": -1.37}, "mean_basin_volumes_Å3": {"Na": 9.4, "Pa": 20.9, "Pu": 21.1, "S": 31.8}}, "ground_state": {"method": "r²SCAN", "program": "our DFT code", "energy_above_hull_meV_per_atom": 35, "magnetic_order": "ferromagnetic", "kind_of_order_is_decided_in_this_method": false}, "notes_on_the_results": {"notes": ["The remaining notes are on the crystal's structure and ground state.", "The magnetic order is undecided, since the lowest states are too close to rank with confidence."]}, "run_times": {"this_property": ["Our DFT code, r²SCAN single point with Bader charges (8 atoms, 504 k-points, spin-polarised): 89 s on 16 vCPUs (Intel Xeon)."]}}